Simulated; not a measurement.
{"formula": "Mg2IrAg", "space_group": "Fm-3m", "property": "orbital make-up of the electronic states", "method": {"name": "r²SCAN, with Löwdin's projections of the states", "program": "our DFT code", "known_error": "In our tests on 61 crystals, our DFT code and VASP agreed within 0.05 eV on a centre and 1 point on a share nine times in ten, but another choice of orbitals often changes a share by 10 to 60% of itself, and typically moves a centre by 0.1 eV, or by 0.3 for an early metal's d and 0.7 for a metal's p."}, "notes": ["Our DFT code projects the states on free atoms' orbitals, made orthogonal by Löwdin's method, and our own script averages over energy, so counts and shares are approximate.", "A shell's centre is the mean energy of the middle 80% of its filled states, over all its element's atoms, and its marks are the means around their 10% and 90% points. Its count includes its share of the bonds, so a formally empty shell has one too.", "Energies are from the Fermi level, and states are counted down to −12 eV. A shell may have gaps between its marks, so its centre is a mean and needn't be a level. Weight in a distant band can pull a mark far out, and the centre too.", "Densities of states are of both spins, and are converged to about 5%, except beside narrow peaks and in dips. Those at the Fermi level are averaged over about 0.1 eV, so beside a steep edge they take in its tail.", "These states are calculated without spin–orbit coupling, which would split Ir 5d."], "caution": "Some of these results are doubtful; see the notes after them.", "values": {"filled_shells": {"Ir 5d": {"electrons_per_atom": 8.8, "centre_eV": -2.0, "lower_mark_eV": -3.6, "upper_mark_eV": -1.1}, "Ag 4d": {"electrons_per_atom": 9.9, "centre_eV": -5.44, "lower_mark_eV": -5.9, "upper_mark_eV": -4.3}}, "states_at_the_fermi_level_per_eV_per_atom": 0.33, "mean_states_per_eV_per_atom_in_ranges_from_the_fermi_level": {"−1.5 to 0 eV": 0.5, "−0.3 to 0 eV": 0.32, "0 to 0.3 eV": 0.29, "0 to 1.5 eV": 0.3}, "shares_at_the_fermi_level_percent": {"Ir 5d": 35, "Ag 4d": 4, "the rest": 61}, "states_at_the_fermi_level_per_eV_per_atom_of_its_element": {"Ir 5d": 0.46, "Ag 4d": 0.058}}, "structure": {"cell": {"a": 6.352}, "sites": [["Mg", "8c", 0.25, 0.25, 0.25], ["Ir", "4a", 0, 0, 0], ["Ag", "4b", 0.5, 0.5, 0.5]], "relaxed_in": "r²SCAN", "starting_structure": "a calculated one from the Materials Project"}, "ground_state": {"method": "r²SCAN", "program": "our DFT code", "energy_above_hull_meV_per_atom": 16, "magnetic_order": "none"}, "notes_on_the_results": {"notes": ["Within 1.5 eV of the Fermi level the density of states, per eV and atom and averaged over about 0.1 eV, is highest (1.27) at the lower end of that range. Within 1.5 eV of the Fermi level it is lowest (0.26) at −0.60 eV.", "The rest of the states lies in shells that aren't named, such as most elements' outer s, or in no orbital, as between the atoms. At the Fermi level it is so large that the named shells are a poor description. Most metals' empty p shells aren't projected on, so their neighbours' counts and shares take in part of that weight.", "The remaining notes are on the crystal's structure and ground state.", "The crystal lies 16 meV per atom above another structure of this formula, one from OQMD in space group P4/mmm."]}, "run_times": {"this_property": ["Our DFT code, r²SCAN single point with density of states (4 atoms, 10×10×10 k-mesh, 18×18×18 k-mesh for the density of states): 10 s on 4 vCPUs (AMD EPYC)."]}}